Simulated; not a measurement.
{"formula": "VOF2", "space_group": "P2", "property": "orbital make-up of the electronic states", "method": {"name": "r²SCAN+U (U = 1 eV on V), with Löwdin's projections of the states", "program": "our DFT code", "known_error": "In our tests on eleven compounds of Cr to Ni, VASP's U, which acts on other orbitals than our DFT code's, gave the d states 1 to 9 points more of the valence edge, in one made the lowest empty state another band's, and moved the d states' centre up by up to 0.4 eV and the anion's p down by up to 0.6 in the five where those were compared, while another choice of orbitals often changes a share by 10 to 60% of itself."}, "notes": ["Our DFT code projects the states on free atoms' orbitals, made orthogonal by Löwdin's method, and our own script averages over energy, so counts and shares are approximate.", "A shell's centre is the mean energy of the middle 80% of its filled states, over all its element's atoms, and its marks are the means around their 10% and 90% points. Its count includes its share of the bonds, so a formally empty shell has one too.", "What a shell has below the lowest energy that is counted, as in the 2s bands of N, O and F, is left out, so its count can be short.", "Energies are from the valence-band top, and states are counted down to −12 eV. A shell may have gaps between its marks, so its centre is a mean and needn't be a level. Weight in a distant band can pull a mark far out, and the centre too.", "The U lowers the filled states of the shell that it acts on and raises the empty ones, so these figures depend on its size.", "The shares of the highest filled and the lowest empty state are means over any states that are degenerate with them. Those within 0.3 eV can differ, since a flatter band nearby can outweigh that state.", "The rest of the states lies in shells that aren't named, such as most elements' outer s, or in no orbital, as between the atoms. Most metals' empty p shells aren't projected on, so their neighbours' counts and shares take in part of that weight.", "The remaining notes are on the crystal's structure and ground state.", "In our tests on five chlorides and bromides, the gap in r²SCAN with a U was up to 1.5 eV too narrow. We have tested no fluoride, whose gap may be several eV too narrow.", "r²SCAN+U can choose the wrong magnetic order, or give one to a crystal that really has none.", "A U can give moments to a compound with one d electron that really has none, as it does the metal SrVO₃, and VO₂, whose ions really pair."], "caution": "The crystal's structure or ground state is in some doubt; see the notes after the results.", "structure": {"cell": {"a": 5.338, "b": 5.119, "c": 7.367, "beta": 92.47}, "sites": [["V", "2e", 0.0354, 0, 0.2434], ["V", "2e", 0.4544, 0.5097, 0.743], ["O", "2e", 0.2103, 0.3309, 0.7052], ["O", "2e", 0.218, 0.7592, 0.2028], ["F", "1a", 0, 0.144, 0], ["F", "1b", 0, 0.9374, 0.5], ["F", "1c", 0.5, 0.4352, 0], ["F", "1d", 0.5, 0.6442, 0.5], ["F", "2e", 0.2867, 0.8329, 0.8031], ["F", "2e", 0.2903, 0.256, 0.3081]], "relaxed_in": "r²SCAN+U (U = 1 eV on V)", "starting_structure": "a calculated one from the Materials Project"}, "values": {"filled_shells": {"V 3d": {"electrons_per_atom": 2.9, "centre_eV": -3.25, "lower_mark_eV": -6.1, "upper_mark_eV": -0.1}, "O 2p": {"electrons_per_atom": 4.6, "centre_eV": -3.18, "lower_mark_eV": -5.3, "upper_mark_eV": -2.3}, "F 2p": {"electrons_per_atom": 5.6, "centre_eV": -4.68, "lower_mark_eV": -6.3, "upper_mark_eV": -2.9}}, "shares_within_0.3_eV_of_the_valence_band_top_percent": {"V 3d": 80, "F 2p": 17, "O 2p": 1, "the rest": 1}, "shares_within_0.3_eV_of_the_conduction_band_bottom_percent": {"V 3d": 75, "O 2p": 18, "F 2p": 4, "the rest": 2}, "shares_of_the_highest_filled_state_percent": {"V 3d": 78, "F 2p": 18, "O 2p": 1, "the rest": 2}, "shares_of_the_lowest_empty_state_percent": {"V 3d": 77, "O 2p": 17, "F 2p": 5, "the rest": 1}}, "ground_state": {"method": "r²SCAN+U", "program": "our DFT code", "energy_above_hull_meV_per_atom": 30, "magnetic_order": "antiferromagnetic"}, "notes_on_the_results": {"notes": ["The remaining notes are on the crystal's structure and ground state.", "The crystal lies 30 meV per atom above another structure of this formula, one from our own calculations in space group Cc.", "The electrons with a U may settle in several states, and this is the lowest that a search found in this cell."]}, "run_times": {"this_property": ["Our DFT code, r²SCAN+U single point with density of states (32 atoms, 4×4×4 k-mesh, 8×8×8 k-mesh for the density of states, spin-polarised): 2.5 min on 16 vCPUs (AMD EPYC)."]}}